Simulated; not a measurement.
{"formula": "BaBi2B4O10", "space_group": "P2_1/c", "property": "point defect", "of": {"defect": "F on O's site", "site": ["O", "4e", 0.4385, 0.124, 0.4054]}, "method": {"name": "r²SCAN supercell at one k-point, searched from several starting structures in PBEsol, corrected for its size, and set against HSE06's band edges", "program": "VASP 6.6.1, with our DFT code for the band edges and the permittivity, and pydefect 0.10.1 for the correction"}, "notes": ["Only the nearest neighbours are listed, so longer bonds may be left out. In such a compound of Bi, HSE06's gap may be too wide as well as too narrow, and the levels' depths err with it. The edges' error also passes into the formation energies of charged states, and of those with a shallow or localised carrier.", "The remaining notes are on the crystal's structure and ground state.", "With spin–orbit coupling a gap in r²SCAN is usually too narrow, so it needn't be nearer the real one than the gap without."], "caution": "Some of these results are doubtful; see the notes after them.", "structure": {"cell": {"a": 10.173, "b": 6.392, "c": 12.491, "beta": 102.99}, "sites": [["Ba", "4e", 0.1276, 0.0936, 0.3765], ["Bi", "4e", 0.273, 0.6493, 0.6283], ["Bi", "4e", 0.4834, 0.178, 0.6169], ["B", "4e", 0.0063, 0.1094, 0.1048], ["B", "4e", 0.1971, 0.1292, 0.659], ["B", "4e", 0.2166, 0.5842, 0.3276], ["B", "4e", 0.3879, 0.2049, 0.8297], ["O", "4e", 0.0556, 0.5818, 0.6374], ["O", "4e", 0.0889, 0.2353, 0.5766], ["O", "4e", 0.1264, 0.6641, 0.3996], ["O", "4e", 0.1323, 0.0083, 0.73], ["O", "4e", 0.2733, 0.5024, 0.0966], ["O", "4e", 0.2874, 0.7272, 0.7982], ["O", "4e", 0.2889, 0.2124, 0.2257], ["O", "4e", 0.313, 0.0653, 0.8885], ["O", "4e", 0.4385, 0.124, 0.4054], ["O", "4e", 0.4959, 0.0965, 0.7901]], "relaxed_in": "r²SCAN", "starting_structure": "a calculated one from the Materials Project"}, "values": {"host_band_gap_eV": 4.7, "stable_charges": [1, 0, -1], "transition_levels": [{"charges": "+1/0", "above_valence_band_eV": 3.48, "below_conduction_band_eV": 1.22, "kind": "electron localised at the defect"}, {"charges": "0/-1", "above_valence_band_eV": null, "below_conduction_band_eV": null}], "formation_energy_with_fermi_level_at_valence_band_top_eV": {"+1": -1.89, "0": 1.59, "-1": 5.91}, "formation_energy_with_fermi_level_in_mid_gap_eV": 0.46, "growth_for_these_energies": {"favours_the_defect": "most", "chemical_potentials_from_elements_at_0_K_eV": {"F": -3.58, "O": -2.23}, "in_equilibrium_with": ["elemental Bi", "solid BaF₂ from the Materials Project", "solid BiB₃O₆ from the Materials Project"]}, "unpaired_electrons": {"+1": 0, "0": 1, "-1": 0}, "capture_of_a_carrier": {"charge_before": 0, "captures": "hole", "zero_phonon_line_eV": 3.48, "relaxation_energy_eV": 1.07, "mean_phonon_energy_meV": 55, "huang_rhys_factor": 19.4, "classical_barrier_to_nonradiative_capture_eV": 1.36, "emission_peak_if_radiative_eV": 2.41, "emission_width_at_300_K_eV": 0.64}}, "ground_state": {"method": "r²SCAN", "program": "our DFT code", "energy_above_hull_meV_per_atom": 0, "magnetic_order": "none"}, "notes_on_the_results": {"notes": ["Charges from +1 to −1 were calculated, in a supercell of 136 atoms whose images lie 12.0 Å apart. There, at one mean-value k-point, away from Γ, VASP relaxed twelve defect structures with PBEsol, and then, with r²SCAN, the best at each charge that the defect held. A relaxation stops, often at its first step in the second functional, once it is predicted to gain under 4 meV more in the first or 8 meV in the second, and that gain is counted. One that runs out of steps may have up to 50 meV left. The size correction (after Kumagai and Oba) uses a static permittivity of 11.1 to 16.0 by axis. Of three sites it is on the one that is lowest at a charge of +1, by 0.53 and 0.96 eV in PBEsol. Its other charges were started only there, and on another site its levels may differ. Of the ten sites that O has, only three were calculated.", "Aligned by the mean electrostatic potential, HSE06's valence-band top lies 0.59 eV below r²SCAN's, and its conduction-band bottom 0.22 eV above r²SCAN's, whose gap is 3.89 eV with the supercell's settings. These values leave out spin–orbit coupling, which narrows the ground state's gap by 0.41 eV. Unless it is said below, a deep level stays put while those edges move, so its depth changes by that edge's shift.", "At the level (+1/0) the electron is localised on a single Bi (one with 1 F and 5 O neighbours). Its energy is taken from the orbital that it fills, in the distorted cell with that orbital empty, since r²SCAN would spread it out, and moves with the conduction-band bottom from r²SCAN to HSE06. The level (0/−1) isn't settled, since if the localised electron comes out too deep, it comes out too near the conduction band. The crossing (+1/−1) doesn't depend on that, and lies 3.90 eV above the valence-band top.", "At a charge of +1, it has 1 B at 1.55 Å, where O had 1 B at 1.46 Å and 1 Bi at 2.13 Å (of which 1 Bi is now 2.44 Å away). At a charge of −1, it has 1 B at 1.47 Å, where O had 1 B at 1.46 Å and 1 Bi at 2.13 Å (of which 1 Bi is now 2.73 Å away). At a charge of 0 the defect has the localised electron. 46% of its orbital is on one Bi, with 16% on another Bi nearby. The first Bi's 5 bonds to O, of 2.18 to 2.52 Å, change by between −0.14 and +0.24 Å, and its bond to F, of 2.44 Å, lengthens by 0.18 Å. The Bi moves 0.24 Å relative to those neighbours.", "At a charge of 0 the defect can capture a hole from the valence-band top, which frees 3.48 eV. The atoms then move, by 5.0 amu^½ Å in mass-weighted distance, and give 1.07 eV to phonons, so the emission peaks at 2.41 eV. Of that relaxation, 0.28 eV is the correction for the cell's size, mostly for the ions' polarisation beyond it. The motion and its forces are only those within the cell. By the forces that set off that motion, the phonons' mean energy is 55 meV, and so the Huang–Rhys factor is 19. That makes the band 0.57 eV wide at half its height in the cold, and 0.64 eV at 300 K. The two states' parabolas cross 1.4 eV up, which is the classical barrier to capture without light. Any error in HSE06's gap passes into these energies. Stiff modes rule the phonons' mean energy, so the Huang–Rhys factor is a lower bound. The hole is taken from its band's edge, though by this method it first traps itself in this crystal, by 0.51 eV, which would lower the zero-phonon line by as much. In our tests in GaN, this method's emission peaks were 0.15 to 0.9 eV too low.", "By this method an electron also traps itself in the perfect crystal, by 0.56 eV, so no more than the rest of its depth binds it to the defect.", "These numbers aren't settled, and are only for information. Counted from the valence-band top, the runs put the level (0/−1) at 4.32 eV.", "F₂ and O₂ are taken as no richer than at 1000 K and 1 bar, and all else is at 0 K. With the Fermi level less than 1.89 eV above the valence-band top its energy is below zero, so it would form until it had pushed the Fermi level back.", "The remaining notes are on the crystal's structure and ground state.", "The ground state's band edges weren't searched for again with spin–orbit coupling, so its gap with that may be too wide.", "Without spin–orbit coupling, a wide gap in r²SCAN of an oxide of Bi is typically within about 10% of the measured edge of absorption."], "on_the_method": {"known_error": "Twenty donors' levels were 0.15 eV from measured ones on average, but the seven deeper than 0.1 eV were 0.4 off and the worst 1.4; formation energies were 0.5 eV off for Schottky and Frenkel pairs, nearly all in halides, and a like calculation of neutral oxygen vacancies was 0.8 eV off."}}, "run_times": {"this_property": ["Our DFT code, r²SCAN single point (68 atoms, 18 k-points): 20 s on 16 vCPUs (AMD EPYC).", "Our DFT code, HSE06 single point with band energies (68 atoms, 12 k-points, bands at 2 k-points): 6.1 min on 32 vCPUs (AMD EPYC).", "Our DFT code, r²SCAN single point with band energies (68 atoms, 30 k-points, bands at 4 k-points): 18 s on 16 vCPUs (AMD EPYC).", "Our DFT code, r²SCAN DFPT Γ-point phonons, permittivity and Born charges with their ground state (68 atoms, 18 k-points, further k-points of its own for the field's response): 7.0 min on 16 vCPUs (AMD EPYC).", "pydefect, finite-size charge corrections, 17 runs: 2 to 10 s each on 4 vCPUs, summing to 71 s.", "Its runs, timed or not, include those on the perfect crystal, and any on an element, but not those behind its hull of competing phases."]}}